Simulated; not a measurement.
{"formula": "BaCa2Y6O12", "space_group": "P-6", "property": "Pockels effect", "method": {"name": "r²SCAN perturbation theory for χ⁽²⁾, the Raman tensors, the Born charges and the vibrations at Γ, in a clamped cell at 0 K and at low optical frequency", "program": "The DFT code, with our own scripts for combining those by Veithen, Gonze and Ghosez's formula", "known_error": "In our tests on ten bulk crystals with gaps over 1.5 eV in r²SCAN, a main entry was typically 16% from the measured one and 0.6 to 1.3 times it, but three or four times off against films of AlN and GaN, and other entries were rougher."}, "notes": ["r is in Voigt's notation, with x along a and z along c. Symmetry gives the entries that aren't listed, and all change sign in the inverted crystal.", "Each largest value is over all polarisations of the light and directions of the field. The field's sense, which isn't given, is the one that makes r positive, and its parts' signs follow that.", "A field E changes the refractive index n by −n³rE/2.", "The remaining notes are on the crystal's structure and ground state.", "The gap in r²SCAN is typically 20 to 30% too narrow, by our tests."], "values": {"largest_r_pm_per_V": 0.14, "largest_n3r_pm_per_V": 1.05, "largest_n3r_over_the_permittivity_along_the_field_pm_per_V": 0.05, "of_the_largest_r": {"light_polarised": "along a", "field": "at θ = 90° from z and φ = 8° from x", "electrons_part_pm_per_V": 0.06, "ions_part_pm_per_V": 0.08, "clamped_permittivity_along_the_field": 21.6, "vibrations_that_give_most": [{"frequency_cm-1": 289, "part_pm_per_V": 0.5, "kinetic_energy": "45% on Y, 42% on O and 12% on Ca"}, {"frequency_cm-1": 286, "part_pm_per_V": -0.38, "kinetic_energy": "45% on O, 40% on Y and 12% on Ca"}, {"frequency_cm-1": 233, "part_pm_per_V": -0.15, "kinetic_energy": "62% on Y and 29% on Ca"}]}, "r_pm_per_V": {"r11": -0.14, "r22": 0.02}, "electrons_parts_pm_per_V": {"r11": -0.06, "r22": 0.02}, "ions_parts_pm_per_V": {"r11": -0.08, "r22": 0.0}, "refractive_indices_for_light_polarised": {"across c": 1.969, "along c": 2.001}}, "structure": {"cell": {"a": 10.207, "c": 3.379}, "sites": [["Ba", "1a", 0, 0, 0], ["Ca", "1c", "1/3", "2/3", 0], ["Ca", "1f", "2/3", "1/3", 0.5], ["Y", "3j", 0.0008, 0.3481, 0], ["Y", "3k", 0.3471, 0.3467, 0.5], ["O", "3j", 0.1125, 0.8051, 0], ["O", "3j", 0.5288, 0.3922, 0], ["O", "3k", 0.1315, 0.5261, 0.5], ["O", "3k", 0.2777, 0.0985, 0.5]], "relaxed_in": "r²SCAN", "starting_structure": "a calculated one from the Materials Project"}, "ground_state": {"method": "r²SCAN", "program": "dft", "energy_above_hull_meV_per_atom": 39, "magnetic_order": "none"}, "notes_on_the_results": {"notes": ["The electrons' response keeps r²SCAN's own gap, which is about 3.6 eV on its k-mesh, though a mesh can miss the band edges. The cell is clamped, as above its acoustic resonances, so the part that a piezoelectric strain adds is left out.", "The product n³r is largest for about the same light and field as r.", "The ratio of n³r to the clamped permittivity along the field is largest for about the same light and field as r."]}, "run_times": {"this_property": ["r²SCAN DFPT Raman tensors and χ⁽²⁾ with their ground state (21 atoms, 20 k-points, 72-point k-mesh for the density and further k-points of its own for the field's response): 2.1 min on 16 vCPUs (Intel Xeon).", "r²SCAN DFPT Γ-point phonons, permittivity and Born charges with their ground state (21 atoms, 63 k-points, further k-points of its own for the field's response): 92 s on 16 vCPUs (Intel Xeon).", "Together these used 58 vCPU-minutes."]}}